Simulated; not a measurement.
{"material": "amorphous Al₀.₉Zr₀.₁O₁.₃₃N₀.₁₅ on SiGe", "family": "amorphous insulators on silicon, germanium and other cubic channels", "design": {"channel": "SiGe", "host": "Al", "guest": "Zr", "share": 0.1, "nitrogen": 0.1}, "what": "band alignment of amorphous Al₀.₉Zr₀.₁O₁.₃₃N₀.₁₅ and SiGe(001), as the mean of 10 stacks", "method": "A stack is periodic, with two abrupt interfaces on SiGe(001), and has no native oxide, interlayer or hydrogen. No fixed charge is added. The insulator has just enough extra anions to take the electrons of the faces' cut bonds. The channel is an unstrained, ordered cell of eight atoms, and not a random alloy. The insulator was melted and quenched between the faces by the learned potential PET-MAD, with every mass set to 25 u, under restraints that keep the channel whole, its back bonds free of anions, the anions apart and the film unpolarised. Then r²SCAN relaxed it for up to about eight steps at one k-point, with the channel's inner planes held, and lined up the two sides by the potentials at their atoms. The insulator's edges are medians over 6 cells of the glass alone, which PET-MAD quenched and r²SCAN relaxed. They are from PBE0 with 1/ε∞ of exact exchange, in one snapshot of PET-MAD's zero-point and 300 K vibrations. The channel's edges are HSE06's at r²SCAN's lattice, with the valence edge raised as spin–orbit coupling raises r²SCAN's. The code is our DFT code, but for the channel's lattice and spin–orbit shift and the glass's ε∞, which are VASP's. VASP is version 6.6.1, in our patched build r9 for the channel, and our patched build r10 for the permittivity. Stacks and cells of the glass are tested by their structures, with limits of our own, and those that fail are left out of the means. A stack fails if no chain of bonds leads through its insulator, if it holds a molecule of N₂, or if it partly crystallised. A cell of the glass fails for either of the last two reasons, and also counts as partly crystallised if neighbouring cations' bond-order vectors q₆ overlap by over 0.5 on average. One with a bond between two anions is also run in r²SCAN on 2×2×2 k-points, and fails unless it has a gap of at least 0.5 eV there. Any that fail several tests are counted under only one. The method's own check against measurements was made without these tests. In 2 of the 6 cells of the glass that count, the conduction edge passes over a different number of empty levels in the snapshot than at rest, so its shift with the vibrations is partly a change of level. PET-MAD gives forces in two ways, as the gradient of its energy and by a quicker direct prediction, which needn't agree with it. The glass alone was quenched with the gradient. The stacks, and the glasses in the method's own check against measurements, were quenched with the direct forces. On average, the middles of the stacks' films are 91% as dense as the glass. In 3 of the 10 stacks that count, the potential bends inside the channel as if that had lost electrons to the film. The optical permittivity is from r²SCAN in VASP.", "check_against_measurements": {"summary": "This method failed its check, against internal photoemission from one group on 12 channels and photoemission from seven groups on silicon. Between channels, a change in the insulator's conduction edge over the channel's valence edge was 0.68 eV off (root mean square), where 0.5 was allowed and predicting no change gives 0.70. A change of insulator was 0.69 eV off for electrons, against 0.64, and 0.87 for holes, against 0.92. Without silica, both were about twice as far off as predicting no change. Against internal photoemission, the conduction edges of insulators other than silica lay 0.5 eV too low on silicon, on average, and 0.5 eV too high on germanium. Barriers for holes were 0.7 eV too high on average, and Al₂O₃'s and HfO₂'s on silicon 0.9 to 2.3 eV too high. Nine of the alloy channels weren't compared, SiGe among them. The channel's gap, which the barrier for electrons subtracts, is unchecked, as are the density, the permittivity and the bonds.", "properties": {}}, "caveats": ["The potential feels no long-range field, and it sets where the ions near the interface end up, and so the interface's dipole. Melting eight pairs again in r²SCAN moved their mean barriers by up to 0.7 eV, and the standard errors leave that out.", "A stack has a gap if r²SCAN gives it over 0.3 eV at its one k-point. The others are averaged in, and the mean is unsound if they are the majority.", "By our own rule, a cell is partly crystallised if its cations' strongest Bragg peak is over half a perfect crystal's. Glassy ones have 0.15 to 0.4 of it, and some lie between.", "The hybrid's gaps of these glasses can miss those of real films by about 2 eV either way. Silica's is 9.9 eV against a measured 8.9 (Afanas'ev and Stesmans, 2000)."], "percent_of_stacks_with_a_gap": 100.0, "channel_gap_ev": 0.881, "values": {"electron_barrier_ev": 2.039, "hole_barrier_ev": 3.448, "insulator_gap_ev": 6.367, "density_g_cm3": 3.361, "optical_permittivity": 3.126}, "standard_errors_of_sampling": {"electron_barrier_ev": 0.169, "hole_barrier_ev": 0.175, "insulator_gap_ev": 0.129, "density_g_cm3": 0.035, "optical_permittivity": 0.023}, "standard_deviation_between_stacks_ev": 0.465, "with_the_glass_edges_from": {"r2scan": {"electron_barrier_ev": 1.423, "hole_barrier_ev": 1.984}, "hse06": {"electron_barrier_ev": 1.639, "hole_barrier_ev": 2.737}, "dielectric_dependent_pbe0_at_rest": {"electron_barrier_ev": 2.222, "hole_barrier_ev": 3.548}}, "tests_of_the_structures": {"stacks": {"calculated": 10, "passed": 10}, "cells_of_the_glass": {"calculated": 6, "passed": 6}}, "definitions": "The barrier for holes is the channel's valence edge less the insulator's, and that for electrons is the insulator's conduction edge less the channel's. By our own rule, the glass's valence edge passes over one filled level for every 20 anions, which in oxides usually puts it 0.2 to 0.7 eV under the highest, and with nitrogen can put it further. Its conduction edge passes over up to as many empty levels that are spread over fewer than ten atoms.", "run_times": ["r²SCAN and HSE06 on the channel's crystal in our DFT code (8 atoms): 40 s on 16 vCPUs (AMD EPYC).", "melt and quench of the insulator on the channel with PET-MAD, 10 runs (247 atoms): 675 to 2,429 s each on 16 vCPUs (AMD EPYC, Intel Xeon).", "r²SCAN relaxation of the stack in our DFT code, 10 runs (247 atoms): 156 to 357 s each on 16 vCPUs (AMD EPYC, Intel Xeon).", "melt, quench and vibrations of the glass with PET-MAD, on its energy's gradient, 6 runs (124 atoms): 4,601 to 4,819 s each on 4 vCPUs (AMD EPYC).", "r²SCAN relaxation of the glass in our DFT code, 6 runs (124 atoms): 85 to 219 s each on 16 vCPUs (AMD EPYC, Intel Xeon).", "levels of the glass in our DFT code, once with HSE06 and twice with dielectric-dependent PBE0, 6 runs (124 atoms): 155 to 206 s each on 16 vCPUs (AMD EPYC)."]}